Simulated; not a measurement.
{"material": "amorphous Si₄₄H₃₃N₂₃ at 2.154 g/cm³", "family": "covalent amorphous films", "design": {"base": "Si", "second": "N", "second_percent": 23, "third": "H", "third_percent": 33, "fourth": null, "fourth_percent": 0, "packing": 90}, "nominal_atomic_percent": {"H": 33.0, "N": 23.0, "Si": 44.0}, "method": "One cell of this glass, which learned potentials quenched from the melt and DFT then relaxed. One cell's values scatter about the glass's. Springs hindered gas molecules from forming while it was hot, and where there is Si they also hinder any O from bonding to C or H. The density is an input. So fast a quench leaves far more dangling bonds than a real film has, and the composition may really crystallise or unmix. VASP then calculated the cells in r²SCAN+rVV10 at one k-point, without spin. A cell counts as relaxed if no force is over 0.15 eV/Å. A learned potential proposes how the ions follow a strain or a field, and directions in which it slides are pinned. That can leave one cell's modulus a fifth too high. The moduli are Voigt's averages, an upper bound. Neighbours are counted within 0.4 Å of the sum of their covalent radii but not across four-membered rings, and their means are over the atoms other than hydrogen. The mean bond length averages each kind of bond's median, and leaves out bonds to hydrogen. The formation energy is from the elements' crystals and molecules, whose runs had their own cutoff and k-meshes, with no correction. The electrons' responses are plain r²SCAN's. The spectrum is of independent electrons on a finer mesh, with the empty bands raised by HSE06's shift. The index is at 633 nm, from ε∞ in a finite field, with that spectrum's dispersion. A defect's absorption can pull a cell's index below √ε∞.", "check_against_measurements": {"summary": "Against measurements on deposited films, at their measured densities, this method's mean error, and its root-mean-square error in a change, were: Young's modulus 15% high and 31% (9 cases, and 4 with no value); index 31% high and 76% (10 cases, and 7 with no value); dielectric constant κ 4% low and 23% (13 cases, and 1 with no value). Over amorphous materials of all sorts, they were 1% high and 2% for 50 bond lengths, and 1% high and 13% for 53 coordination numbers. The index did no better than predicting no change. No formation energy or thermal conductivity was compared.", "properties": {"Young's modulus": {"bar": "missed, with an error in a change of 31%, against a bar of 22% and 143% for predicting no change", "least_change_taken_as_resolved": "37%"}, "dielectric constant κ": {"bar": "missed, with an error in a change of 23%, against a bar of 15% and 40% for predicting no change", "least_change_taken_as_resolved": "27%"}, "mean bond length": {"bar": "missed, with an error in a change of 2.7% among films, against a bar of 2% and 22% for predicting no change", "least_change_taken_as_resolved": "4%"}, "mean coordination number": {"bar": "missed, with an error in a change of 13% (15% among films), against a bar of 10% and 69% for predicting no change", "least_change_taken_as_resolved": "17%"}}, "failed": {"refractive index": "an error in a change of 76%, against a bar of 3.5% and 18% for predicting no change"}}, "atoms_in_the_cell": {"H": 44, "N": 30, "Si": 58}, "density_g_per_cm3": 2.154, "youngs_modulus_gpa": 86.511, "mean_coordination": 3.659, "mean_bond_length_angstrom": 1.972, "formation_energy_ev_per_atom": -0.327, "pressure_gpa": 2.021, "static_dielectric_constant": 8.912, "refractive_index": 2.766, "bulk_modulus_gpa": 58.492, "shear_modulus_gpa": 34.508, "electronic_dielectric_constant": 6.114, "hse06_gap_between_levels_at_gamma_ev": 1.443, "failures": [], "structure_from_the_learned_potential": {"cubic_cell_side_angstrom": 11.73, "positions_angstrom": {"H": [[1.589, 10.149, 3.305], [5.721, 8.479, 5.229], [11.339, 3.513, 9.337], [6.194, 10.442, 7.938], [4.828, 0.667, 4.004], [3.838, 4.724, 10.421], [2.025, 0.802, 7.666], [9.312, 8.068, 0.58], [6.066, 4.141, 7.973], [2.111, 3.092, 7.704], [8.909, 9.496, 8.426], [1.512, 0.817, 1.81], [9.348, 6.316, 4.777], [2.288, 6.18, 0.375], [2.977, 6.645, 8.167], [11.633, 8.443, 7.668], [3.918, 0.495, 1.778], [6.173, 9.178, 2.432], [2.609, 3.857, 9.073], [8.468, 7.623, 2.613], [9.408, 4.216, 2.876], [5.265, 3.283, 6.473], [7.797, 10.253, 1.843], [7.519, 0.398, 5.73], [8.926, 0.687, 1.806], [11.339, 1.304, 7.303], [10.688, 6.597, 2.029], [6.594, 2.915, 4.596], [5.552, 0.62, 7.124], [8.101, 9.899, 6.296], [8.433, 2.146, 3.581], [9.013, 2.292, 7.505], [7.791, 7.25, 4.214], [3.277, 2.875, 5.837], [10.188, 7.598, 8.88], [4.881, 10.002, 3.575], [4.7, 10.839, 0.591], [9.276, 0.082, 7.488], [1.916, 6.187, 10.359], [1.038, 3.925, 0.547], [4.244, 4.806, 7.277], [6.951, 0.395, 3.204], [8.205, 3.726, 5.855], [9.313, 1.238, 11.28]], "N": [[3.354, 6.586, 5.629], [8.444, 6.781, 7.229], [5.417, 2.806, 11.292], [5.364, 6.937, 3.388], [6.379, 5.329, 10.657], [10.274, 3.648, 11.522], [8.853, 5.624, 0.836], [5.149, 10.235, 11.632], [7.83, 2.913, 9.972], [5.466, 7.088, 7.572], [6.676, 0.55, 0.658], [4.525, 4.986, 1.16], [6.931, 4.916, 2.825], [2.787, 6.185, 2.908], [4.991, 7.856, 10.241], [9.062, 5.359, 9.698], [6.282, 9.632, 8.527], [7.882, 2.985, 1.017], [4.472, 4.413, 4.114], [6.927, 4.683, 8.025], [5.453, 2.566, 2.29], [4.119, 7.88, 1.145], [7.718, 7.688, 9.807], [6.495, 5.498, 5.524], [7.98, 10.363, 10.702], [2.016, 3.937, 8.255], [6.727, 7.451, 0.723], [2.872, 2.248, 3.358], [11.09, 6.554, 11.08], [6.129, 0.501, 9.75]], "Si": [[11.068, 4.538, 6.471], [1.533, 11.038, 4.53], [0.75, 4.518, 4.592], [8.923, 6.874, 8.892], [10.808, 8.198, 11.644], [5.606, 7.93, 1.962], [5.818, 3.932, 5.29], [6.852, 6.118, 7.095], [0.389, 0.858, 0.643], [1.503, 11.617, 10.599], [11.175, 7.728, 2.889], [0.385, 4.471, 8.509], [6.239, 2.203, 9.88], [9.682, 1.708, 4.251], [2.901, 3.493, 4.542], [7.552, 4.562, 9.598], [1.389, 1.362, 3.367], [11.401, 2.917, 3.212], [2.881, 0.175, 8.723], [2.062, 7.831, 5.377], [3.138, 9.909, 5.816], [11.359, 10.734, 9.466], [9.845, 6.51, 6.154], [1.961, 9.43, 11.281], [7.644, 11.707, 1.97], [10.704, 10.913, 1.526], [3.378, 6.319, 1.321], [11.257, 10.397, 5.525], [7.754, 9.349, 9.325], [0.533, 9.165, 1.42], [2.973, 9.604, 8.131], [8.301, 7.16, 1.245], [0.588, 6.487, 9.769], [9.698, 10.284, 11.123], [5.028, 1.024, 8.46], [5.368, 9.888, 4.962], [11.562, 3.108, 0.843], [8.304, 4.38, 1.92], [5.045, 8.438, 8.597], [0.978, 8.782, 9.217], [11.539, 8.168, 6.175], [8.87, 2.631, 11.349], [3.994, 6.194, 4.103], [4.293, 1.428, 2.857], [9.896, 5.317, 11.221], [3.993, 6.245, 7.187], [9.393, 2.937, 6.234], [5.003, 4.481, 11.284], [4.185, 8.827, 11.424], [5.329, 4.256, 2.499], [9.767, 11.084, 3.898], [6.475, 11.198, 11.055], [10.747, 11.674, 7.433], [1.25, 6.609, 3.611], [7.618, 10.75, 5.174], [6.803, 6.217, 4.003], [6.341, 2.202, 0.882], [6.424, 7.045, 10.787]]}}, "structure_relaxed_by_dft": {"cubic_cell_side_angstrom": 11.73, "positions_angstrom": {"H": [[1.532, 10.041, 3.195], [5.839, 8.643, 5.194], [11.261, 3.509, 9.321], [6.229, 10.331, 7.832], [4.917, 0.974, 4.376], [3.859, 4.623, 10.424], [2.218, 0.788, 7.488], [9.231, 8.147, 0.425], [6.043, 4.106, 8.033], [2.182, 3.035, 7.779], [8.909, 9.437, 8.335], [1.588, 0.731, 1.685], [9.377, 6.225, 4.749], [2.315, 6.098, 0.312], [2.949, 6.613, 8.17], [11.583, 8.428, 7.632], [4.159, 0.227, 2.159], [6.095, 9.171, 2.469], [2.611, 3.81, 9.186], [8.461, 7.726, 2.592], [9.411, 4.248, 2.936], [5.206, 3.234, 6.493], [7.802, 10.13, 1.598], [6.915, 1.036, 5.551], [9.007, 0.628, 1.766], [11.561, 1.286, 7.232], [10.579, 6.877, 1.92], [6.596, 2.911, 4.588], [5.566, 0.611, 7.128], [7.624, 11.112, 7.023], [8.335, 2.172, 3.578], [8.893, 2.387, 7.456], [7.8, 7.192, 4.209], [3.196, 2.886, 5.836], [10.219, 7.553, 8.844], [5.111, 10.292, 3.603], [4.849, 10.767, 0.698], [9.416, 0.289, 7.58], [1.941, 6.15, 10.334], [1.003, 4.087, 0.656], [4.209, 4.759, 7.27], [6.797, 0.158, 3.142], [8.293, 3.89, 5.718], [9.405, 1.235, 11.335]], "N": [[3.304, 6.557, 5.621], [8.451, 6.703, 7.215], [5.479, 2.749, 11.336], [5.335, 6.91, 3.407], [6.388, 5.296, 10.663], [10.296, 3.667, 11.55], [8.875, 5.661, 0.868], [5.26, 10.18, 11.698], [7.864, 2.882, 10.008], [5.446, 7.033, 7.554], [6.823, 0.519, 0.694], [4.544, 4.944, 1.159], [6.92, 4.897, 2.846], [2.773, 6.141, 2.874], [5.001, 7.832, 10.229], [9.073, 5.344, 9.719], [6.273, 9.587, 8.517], [7.914, 3.002, 1.048], [4.425, 4.362, 4.118], [6.917, 4.635, 8.046], [5.46, 2.522, 2.313], [4.116, 7.83, 1.122], [7.721, 7.662, 9.79], [6.432, 5.453, 5.535], [8.069, 10.34, 10.646], [2.012, 3.839, 8.369], [6.719, 7.423, 0.734], [2.859, 2.151, 3.345], [11.116, 6.575, 11.055], [6.175, 0.439, 9.793]], "Si": [[11.105, 4.496, 6.453], [1.365, 10.931, 4.422], [0.672, 4.458, 4.49], [8.94, 6.846, 8.885], [10.912, 8.239, 11.612], [5.585, 7.905, 1.968], [5.778, 3.879, 5.312], [6.838, 6.061, 7.098], [0.456, 0.877, 0.488], [1.598, 11.63, 10.479], [11.237, 7.876, 2.837], [0.393, 4.418, 8.522], [6.289, 2.134, 9.932], [9.547, 1.636, 4.271], [2.83, 3.434, 4.503], [7.575, 4.528, 9.614], [1.372, 1.246, 3.253], [11.34, 2.762, 3.184], [2.938, 0.115, 8.616], [1.959, 7.744, 5.328], [3.042, 9.835, 5.677], [11.454, 10.685, 9.38], [9.854, 6.461, 6.13], [2.026, 9.446, 11.195], [7.795, 11.536, 2.069], [10.77, 11.029, 1.449], [3.378, 6.273, 1.293], [11.038, 10.387, 5.439], [7.772, 9.328, 9.283], [0.624, 9.289, 1.345], [2.991, 9.541, 8.006], [8.333, 7.237, 1.221], [0.614, 6.462, 9.741], [9.805, 10.279, 11.076], [5.092, 0.919, 8.506], [5.351, 10.04, 5.04], [11.611, 3.121, 0.841], [8.32, 4.4, 1.95], [5.051, 8.392, 8.574], [1.066, 8.735, 9.152], [11.465, 8.187, 6.146], [8.903, 2.617, 11.391], [3.955, 6.154, 4.092], [4.396, 1.385, 3.05], [9.914, 5.338, 11.247], [3.96, 6.202, 7.175], [9.363, 2.974, 6.182], [5.034, 4.41, 11.3], [4.223, 8.821, 11.422], [5.326, 4.213, 2.511], [9.223, 11.022, 4.105], [6.583, 11.163, 11.122], [10.851, 11.703, 7.387], [1.192, 6.547, 3.514], [7.308, 11.33, 5.59], [6.772, 6.185, 4.022], [6.405, 2.133, 0.941], [6.433, 7.022, 10.79]]}}, "run_times": ["melt and quenches on learned NEPs in LAMMPS, and an anneal on PET-MAD-S 1.6, 6 runs (128 to 132 atoms): 6,730 to 8,401 s each on 4 vCPUs (AMD EPYC).", "r²SCAN+rVV10 relaxation in VASP, 6 runs (128 to 132 atoms): 716 to 2,628 s each on 16 vCPUs (AMD EPYC, Intel Xeon).", "r²SCAN response to a field in VASP, 4 runs (129 to 132 atoms): 1,563 to 2,623 s each on 16 vCPUs (AMD EPYC).", "r²SCAN+rVV10 force constants in VASP, 4 runs (129 to 132 atoms): 567 to 818 s each on 16 vCPUs (AMD EPYC, Intel Xeon).", "r²SCAN+rVV10 elastic constants in VASP, 6 runs (128 to 132 atoms): 946 to 2,854 s each on 16 vCPUs (AMD EPYC, Intel Xeon).", "HSE06 levels in VASP, 4 runs (129 to 132 atoms): 140 to 211 s each on 16 vCPUs (AMD EPYC).", "r²SCAN optical spectrum in VASP, 4 runs (129 to 132 atoms): 392 to 1,068 s each on 16 vCPUs (AMD EPYC, Intel Xeon)."]}